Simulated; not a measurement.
{"formula": "Sr2CaNpN4", "space_group": "Fmm2", "property": "magnetic ordering temperature, exchange couplings and magnons", "method": {"name": "r²SCAN fit to collinear orders' energies, with a classical Monte Carlo", "program": "The DFT code and UppASD 6.0.2", "known_error": "Our tests had too few crystals with such spins to give its error."}, "notes": ["The couplings are from the energies of collinear orders, with the relaxed crystal held. 16 runs were made, in cells of up to 32 atoms. The k-meshes have 24 to 48 points.", "The Curie–Weiss temperature is much rougher than an ordering temperature, and can have the wrong sign where couplings compete.", "With the same couplings, quantum spins S would have mean-field and Curie–Weiss temperatures (S + 1)/S times as large as these classical ones.", "The remaining notes are on the crystal's structure and ground state.", "A partly filled 5f shell has several states in r²SCAN, and a calculation can end in one that is up to 0.1 eV per atom above the lowest, with another gap and another ranking of the magnetic orders.", "The ground state's moments on neptunium are the spins alone, without the orbital moments that spin–orbit coupling brings. The real moments on neptunium, and their order, may be quite different, or they may vanish.", "r²SCAN puts the filled 5f levels of neptunium too high and the empty ones too low, so the real gap may be much wider than r²SCAN's.", "With spin–orbit coupling a gap in r²SCAN is usually too narrow, so it needn't be nearer the real one than the gap without.", "r²SCAN can choose the wrong magnetic order, or give one to a crystal that really has none."], "caution": "Some of these results are doubtful; see the notes after them.", "values": {"neel_temperature_K": null}, "structure": {"cell": {"a": 6.992, "b": 10.733, "c": 6.991}, "sites": [["Sr", "8b", 0.25, 0.25, 0], ["Ca", "4a", 0, 0, 0.2497], ["Np", "4a", 0, 0, 0.747], ["N", "8c", 0, 0.1826, 0.7502], ["N", "8d", 0.2447, 0, 0.5048]], "relaxed_in": "r²SCAN", "starting_structure": "a calculated one, made by putting other elements into a structure from the Materials Project or the Crystallography Open Database and relaxing it with the learned potential PET-OMat"}, "ground_state": {"method": "r²SCAN", "program": "dft", "energy_above_hull_meV_per_atom": 36, "magnetic_order": "antiferromagnetic"}, "notes_on_the_results": {"notes": ["Because of the f moments of Np, none of the figures below is given as a value.", "They are fitted to E = −Σ J e·e over pairs of unit vectors, so a positive J favours parallel spins. There are 5 couplings, out to 7.0 Å, which take in those of longer bonds. Of the couplings, 4 are too small to tell from none, and taken as none. The fit misses the energies by 0.23 meV per spin, where those energies span 23 meV per spin. The spins are Np 1.0 μB, by the orders' net moments. Spin–orbit coupling is left out, and the functional describes the f moments of Np badly, so what follows may be far from the truth.", "The chief couplings in meV, each with the first atom's number of such neighbours and how their spins lie: Np–Np −5.65 (4 at 4.94 Å, opposed).", "All of one atom's couplings add up to: Np +22.6 meV. In such a sum each counts as positive where it favours this order. In the model, parallel spins lie 23 meV per spin above this order, with the structure held.", "In the model this order is stable against every small turn, so no spiral, canting or other order lies lower.", "In a classical Monte Carlo (UppASD) it orders at 37 K, against 87 K in mean field. In one direction its order has next to no stiffness, since its layers or chains are hardly coupled or since couplings cancel, and a lone layer or chain of such spins never quite orders. So the Monte Carlo's figure is only an estimate: the temperature at which the order spreads across the finite sample that was simulated, or across one of its layers. Whether and where the real crystal orders would depend on its anisotropy and on quantum fluctuations, which are left out. The Curie–Weiss temperature is −87 K for these classical spins.", "Magnons, by UppASD's linear spin-wave theory without anisotropy: their band is 45 meV wide, and long waves travel at 24 km/s in the fastest direction. The long waves' speed in the slowest direction couldn't be settled."]}, "run_times": {"this_property": ["r²SCAN single point, 6 runs (16 atoms, 48 k-points, spin-polarised): 59 to 86 s each on 4 vCPUs (Intel Xeon), summing to 7.2 min.", "r²SCAN single point, 10 runs (spin-polarised): from 19 s (16 atoms, 40 k-points) to 69 s (32 atoms, 24 k-points) on 16 vCPUs (Intel Xeon), summing to 6.8 min.", "UppASD, classical Heisenberg Monte Carlo temperature scan with the model's ground state and spin waves (2 spins and 4 couplings per cell, supercells of some thousands of spins): 31 s on 16 vCPUs (AMD EPYC).", "Together these used 2.4 vCPU-hours."]}}